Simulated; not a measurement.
{"formula": "NaSrCeBr6", "space_group": "P-31c", "property": "effective masses", "method": {"name": "r²SCAN+U without spin–orbit coupling or phonons, as the bare bands' conductivity masses, averaged over each edge's carriers at 300 K", "program": "The DFT code and BoltzTraP2 26.3.1", "known_error": "Our tests don't cover masses that fail their checks, or that are from a gap under 0.1 eV."}, "notes": ["Values are capped at 50 mₑ. A heavier mass is only rough, and the interpolation's noise can make it far too light.", "These masses can depend strongly on the U, and with the same U two codes differed by a quarter in one of our tests. Real carriers in such a crystal may hop as small polarons, which are left out.", "The remaining notes are on the crystal's structure and ground state.", "In our tests on UO₂, CeO₂ and CeF₃, the gap in r²SCAN+U was about 1 to 3 eV too narrow (against the measured gaps in Chen and Kaltsoyannis, J. Phys. Chem. C 126, 11426, 2022; Lukens et al., Chemical Science, 2023; and Itoh et al., Journal of Luminescence, 2009).", "r²SCAN+U can choose the wrong magnetic order, or give one to a crystal that really has none."], "caution": "Some of these results are doubtful; see the notes after them.", "values": {"electron_mass_mₑ": null, "hole_mass_mₑ": null}, "structure": {"cell": {"a": 7.427, "c": 13.388}, "sites": [["Na", "2c", "1/3", "2/3", 0.25], ["Sr", "2b", 0, 0, 0], ["Ce", "2d", "2/3", "1/3", 0.25], ["Br", "12i", 0.0033, 0.3461, 0.627]], "relaxed_in": "r²SCAN+U (U = 1 eV on Ce)", "starting_structure": "a calculated one from the Alexandria database"}, "ground_state": {"method": "r²SCAN+U", "program": "dft", "energy_above_hull_meV_per_atom": 27, "magnetic_order": "ferromagnetic", "kind_of_order_is_decided_in_this_method": false}, "notes_on_the_results": {"notes": ["Carrier masses, by BoltzTraP2 on the DFT code's bands in r²SCAN+U without spin–orbit coupling, whose gap is 2.14 eV. They are averaged over the carriers in all of a band edge's valleys at 300 K, with one relaxation time. The figures in these notes are only a guide, and aren't given as values.", "Electrons, whose edge lies at M: 330 mₑ in the ab plane and 190 along c, with a harmonic mean of 270. Their density-of-states mass, that of one band with both spins which would hold as many carriers as all their valleys do, is 28.3 mₑ. At the edge's own wavevector, the next band of its spin lies 0.02 eV higher. Among the states within 0.1 eV of the edge, that vertical distance falls to zero. The other spin's edge lies about 0.86 eV higher.", "Holes, whose edge lies at M: over 95000 mₑ in all directions. Their density-of-states mass, that of one band with both spins which would hold as many carriers as all their valleys do, is 24.6 mₑ. Two bands of one spin meet at the edge, to within 5 meV. The other spin's edge lies about 1.26 eV lower.", "The interpolation failed our checks on a uniform k-mesh of 108 points, so these masses are from one of 5,808, with any finer points near the band edges.", "These masses aren't settled, since they fail our usual checks: the holes' interpolated slopes are too far from the calculated ones.", "The remaining notes are on the crystal's structure and ground state.", "The magnetic order is undecided, since the lowest states are too close to rank with confidence. The spins lie 7.4 Å or more apart and hardly couple, so they would be paramagnetic at all but the lowest temperatures."]}, "run_times": {"this_property": ["r²SCAN+U single point with band energies, 45 runs (18 atoms, 75 k-points, spin-polarised): from 24 s (bands at 1 k-point) to 12 min (bands at 456 k-points) on 16 vCPUs, summing to 2.7 h.", "BoltzTraP2, band interpolation and Boltzmann transport, 4 runs (18 atoms, 8 bands): from 3 s (17 irreducible k-points) to 23 s (901 irreducible k-points) on 4 vCPUs, summing to 32 s.", "BoltzTraP2, band interpolation and Boltzmann transport (18 atoms, 8 bands, 2,351 irreducible k-points): 2.8 min on 32 vCPUs (AMD EPYC).", "Together these used 45 vCPU-hours."]}}